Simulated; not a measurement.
{"formula": "YO(NO3)", "space_group": "Pcca", "property": "Seebeck coefficient against doping and temperature", "of": {"carriers": "electrons"}, "method": {"name": "Boltzmann equation at a constant relaxation time, on HSE06's bands with spin–orbit coupling, as our own script fitted them to its levels and r²SCAN's", "program": "The DFT code and BoltzTraP2 26.3.1", "known_error": "In our only tests with gaps over 1 eV in r²SCAN, on three oxides and TiCoSb, whose gaps reach 2.2 eV, it fell short of all 14 measured coefficients, typically by a third."}, "notes": ["BoltzTraP2 interpolated the bands from 150 k-points that symmetry leaves distinct, and misses further points near the edges by about 2 meV.", "Each mass is that of one parabolic band with as many electrons and the same conductivity or Seebeck coefficient.", "The values without an axis are for grains of all orientations side by side.", "While one sign of carrier conducts, the coefficient depends on how the relaxation time changes with energy, and not on its length. The second set of values has scattering in proportion to the density of states, which in doped crystals missed measurements by more, nearly always falling short, and sometimes had the wrong sign.", "Doping only moves the Fermi level in the static crystal's bands, which is crude at 10²¹ per cm³. Phonon drag and polarons are left out, and whether the crystal can be so doped or so heated isn't calculated.", "The remaining notes are on the crystal's structure and ground state.", "The gap in r²SCAN+rVV10 is typically 20 to 30% too narrow, by our tests."], "caution": "Some of these results are doubtful; see the notes after them.", "structure": {"cell": {"a": 5.449, "b": 9.186, "c": 5.45}, "sites": [["Y", "4c", 0, 0.1228, 0.25], ["N", "4c", 0, 0.6435, 0.25], ["O", "4c", 0, 0.5136, 0.25], ["O", "4d", 0.25, 0, 0.0105], ["O", "8f", 0.1404, 0.2823, 0.8926]], "relaxed_in": "r²SCAN+rVV10", "starting_structure": "a calculated one from the Alexandria database"}, "values": {"net_doping_per_cm3": [1e+18, 1e+19, 1e+20, 1e+21], "seebeck_coefficient_microvolt_per_K": {"300 K": [-788, -589, -391, -189], "600 K": [-826, -628, -429, -228], "900 K": [-850, -651, -453, -253]}, "seebeck_coefficient_with_scattering_by_density_of_states_microvolt_per_K": {"300 K": [-795, -596, -398, -196], "600 K": [-825, -627, -428, -226], "900 K": [-848, -650, -451, -251]}, "seebeck_coefficient_by_axis_microvolt_per_K": {"a": {"300 K": [-786, -588, -389, -188], "600 K": [-819, -621, -422, -220], "900 K": [-836, -638, -439, -238]}, "b": {"300 K": [-762, -564, -365, -165], "600 K": [-797, -598, -399, -197], "900 K": [-818, -620, -421, -220]}, "c": {"300 K": [-792, -593, -395, -193], "600 K": [-834, -636, -437, -237], "900 K": [-862, -663, -464, -265]}}, "conductivity_over_relaxation_time_1e18_per_ohm_m_s": {"300 K": [0.0023, 0.023, 0.23, 2.3], "600 K": [0.002, 0.02, 0.2, 2.0], "900 K": [0.0017, 0.017, 0.17, 1.7]}, "conductivity_over_relaxation_time_by_axis_1e18_per_ohm_m_s": {"a": {"300 K": [0.0029, 0.029, 0.29, 2.9], "600 K": [0.0025, 0.025, 0.25, 2.4], "900 K": [0.0021, 0.021, 0.2, 2.0]}, "b": {"300 K": [0.0004, 0.004, 0.039, 0.36], "600 K": [0.00028, 0.0028, 0.028, 0.26], "900 K": [0.00021, 0.0021, 0.021, 0.19]}, "c": {"300 K": [0.0036, 0.036, 0.36, 3.6], "600 K": [0.0033, 0.033, 0.33, 3.2], "900 K": [0.0029, 0.029, 0.29, 2.9]}}, "fermi_level_above_the_conduction_band_bottom_eV": {"300 K": [-0.19, -0.13, -0.07, 0.0], "600 K": [-0.41, -0.29, -0.17, -0.04], "900 K": [-0.65, -0.47, -0.29, -0.1]}, "conductivity_mass_in_electron_masses": {"300 K": [12, 12, 12, 12], "600 K": [14, 14, 14, 14], "900 K": [16, 16, 16, 17]}, "seebeck_mass_in_electron_masses": {"300 K": [9.8, 9.8, 9.7, 8.7], "600 K": [6.6, 6.6, 6.5, 6.1], "900 K": [5.3, 5.3, 5.2, 5.0]}, "highest_power_factor_over_relaxation_time_1e10_W_per_m_K2_s": {"300 K": 8.1, "600 K": 10, "900 K": 11}, "doping_at_that_power_factor_per_cm3": {"300 K": 1e+21, "600 K": 1e+21, "900 K": 1e+21}, "seebeck_coefficient_at_that_power_factor_microvolt_per_K": {"300 K": -189, "600 K": -228, "900 K": -253}, "gap_of_these_bands_eV": 4.53}, "ground_state": {"method": "r²SCAN+rVV10", "program": "dft", "energy_above_hull_meV_per_atom": 0, "magnetic_order": "none"}, "notes_on_the_results": {"notes": ["The electrons are so heavy that they may hop rather than move in bands, which the calculation assumes.", "The bands are r²SCAN's, corrected by a fit to HSE06's own levels at 50 k-points. Near the edges the fit misses a point that is left out of it by about 7 meV, on average.", "The bands have a gap of 4.53 eV, against a gap of 3.30 eV in r²SCAN with spin–orbit coupling.", "Within 0.3 eV of their bottom, the conduction bands have minima at the zone-boundary point k = (0, 0.5, 0) (one valley), at the zone-boundary point k = (0.5, 0, 0.5) (one valley, 0.24 eV higher) and at the zone-boundary point k = (0.5, 0.5, 0.5) (one valley, 0.24 eV higher). Here k is in the reciprocal axes of the conventional cell. Near the valence band's top the fit misses one of HSE06's own levels by 47 meV. Valleys with a barrier of under 15 meV between them count as one.", "The highest power factor is sought among the dopings of 10¹⁷ to 10²¹ per cm³ that give the coefficient the carriers' own sign, and leave the Fermi level within 0.5 eV of the gap. At 300, 600 and 900 K it is still rising at one of those limits.", "The remaining notes are on the crystal's structure and ground state.", "The crystal's relaxation moved far from the starting structure.", "Only estimates put some other structures of this formula higher, so one may still be lower. They rest partly on a stored DFT result in the DFT code's r²SCAN, shifted by a fit to the scale of the DFT code's r²SCAN+rVV10, and partly on a structure that a learned potential relaxed, and DFT didn't."]}, "run_times": {"this_property": ["r²SCAN single point (24 atoms, 36 k-points): 8 s on 4 vCPUs (AMD EPYC).", "r²SCAN single point (24 atoms, 150 k-points): 8 s on 16 vCPUs (AMD EPYC).", "r²SCAN single point with band energies (24 atoms, 36 k-points, bands at 72 k-points): 9 s on 16 vCPUs (AMD EPYC).", "r²SCAN single point with band energies, 2 runs (24 atoms, 36 k-points): 12 s (bands at 14 k-points) and 16 s (bands at 27 k-points) on 4 vCPUs (AMD EPYC).", "r²SCAN+SOC single point with band energies, 5 runs (24 atoms, 36 k-points): from 7 s (bands at 4 k-points) to 26 s (bands at 78 k-points) on 16 vCPUs, summing to 80 s.", "Gaussian-process model of a hybrid's correction to the bands, 4 runs: 1 to 2 s each on 4 vCPUs (AMD EPYC), summing to 7 s.", "HSE06+SOC single point with band energies, 4 runs (24 atoms, 18 k-points, light settings): from 1.9 min to 3.3 min (both of those: bands at 12 k-points) on 32 vCPUs (Intel Xeon), summing to 10 min.", "BoltzTraP2, band interpolation and Boltzmann transport (24 atoms, 14 bands, 150 irreducible k-points): 5 s on 4 vCPUs (AMD EPYC).", "BoltzTraP2, band interpolation and search for valleys (24 atoms, 14 bands, 150 irreducible k-points): 3 s on 4 vCPUs (AMD EPYC).", "Together these used 5.9 vCPU-hours."]}}